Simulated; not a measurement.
{"material": "Ge/Al₀.₆₂₅Ga₀.₃₇₅As₀.₆₈₇₅P₀.₃₁₂₅ on Ge(110)", "family": "junctions between semiconductors of different families", "design": {"substrate": "Ge", "face": "110", "first": "Ge", "second": "Al0.625Ga0.375As0.6875P0.3125"}, "junction": "Ge/Al₀.₆₂₅Ga₀.₃₇₅As₀.₆₈₇₅P₀.₃₁₂₅ on Ge(110)", "substrate": "Ge", "face": "110", "method": "VASP. Each layer is strained to the substrate's lattice and relaxed in r²SCAN+rVV10. Its band edges are HSE06's, plus the shift that spin–orbit coupling gives the valence edge in r²SCAN. A superlattice of the two, relaxed in r²SCAN, lines them up. An alloy's conduction edge is the centre of its lowest unfolded valley. Its valence edge comes from the centre of its cell's three top levels, split again by the standard three-band formula, with its parents' calculated splitting under this strain and the cell's own strength of spin–orbit coupling.", "check_against_measurements": {"summary": "Against 14 measured junctions between families, the barrier for holes missed by 0.38 eV on average and by up to 0.75. Ten have germanium or its tin alloy as one side, six of them from one laboratory, and all ten steps came out too large in size. Only two join a III–V to a II–VI, and both came out about 0.2 eV too small. The other two, with silicon and copper chloride, came out 0.6 eV too small, and silicon-rich layers were left out of these rules after that was seen. Ten were measured on (001), where the offset depends on the interface's make-up, and all were calculated on (110). Barriers for electrons missed by 0.34 on average, their changes were no better than predicting none, and the gaps weren't scored.", "properties": {"barrier for holes": {"bar": "missed, with values 0.38 eV off on average against a bar of 0.34, though its error in a change is 0.17 where predicting no change has 0.49", "least_change_taken_as_resolved": "0.65 eV"}}, "failed": {"barrier for electrons": "an error in a change of 0.34 eV, against a bar of 0.17 and 0.33 for predicting no change"}}, "limits": "The atoms are at rest and the interfaces abrupt. Each layer is taken as coherent and uniform, whether or not it could be grown so. This method's gaps are mostly too small, by up to about 0.3 eV in cubic III–V compounds, 0.5 in cubic II–VI ones and 0.9 in ZnO, so it can close a narrow gap that is really open. Real interfaces between families mix and dope each other, which is left out. Against the centre of the top levels in cells of 256 atoms, in r²SCAN without spin–orbit coupling, an alloy's valence edge was mostly within 0.04 eV, but up to 0.12 too low in alloys of very unlike anions, whose highest, partly localised level lay up to 0.18 above it. The small cell also mixes the valleys, so the conduction edge can lie 0.3 eV above the cell's lowest level, and is then uncertain by about 0.1.", "definition": "A barrier is the step in energy that a carrier meets in passing from the first layer into the second, as the mean of the superlattice's two interfaces. For electrons it is the second layer's conduction edge less the first's, and for holes the first layer's valence edge less the second's.", "barriers_eV": {"HSE06": {"electrons": 0.163, "holes": 1.048}, "HSE06 with spin–orbit coupling": {"electrons": 0.163, "holes": 1.089}}, "alignment_as_calculated": "of type I, with both carriers in the first layer, though its smaller barrier is near enough to zero for the method's error to change the type", "first_layer": {"material": "Ge", "cell": "four atoms", "unstrained_a_by_Vegards_law_A": 5.65, "mean_strain_in_plane_percent": 0.0, "strain_along_growth_axis_percent": -0.0, "mean_tensile_stress_in_plane_GPa": -0.1, "mean_bond_lengths_A": {"Ge–Ge": 2.447}, "band_gap_eV": {"HSE06": 0.812, "HSE06 with spin–orbit coupling": 0.716}, "HSE06_valleys_above_conduction_edge_eV": {"L": [-0.0, -0.0, 0.0, 0.0], "Γ": [0.09], "Δ": [0.24, 0.24, 0.24], "X": [0.44, 0.44, 0.44]}, "r2SCAN_splitting_of_top_two_valence_bands_eV": 0.0, "structure_before_relaxing": {"cell_A": [[3.995, 0.0, 0.0], [0.0, 5.65, 0.0], [0.0, 0.0, 3.995]], "symbols": ["Ge", "Ge", "Ge", "Ge"], "positions_A": [[0.0, 0.0, 0.999], [0.0, 1.412, 2.996], [1.998, 2.825, 2.996], [1.998, 4.238, 0.999]]}, "structure_after_relaxing": {"cell_A": [[3.995, 0.0, 0.0], [0.0, 5.65, 0.0], [0.0, 0.0, 3.995]], "symbols": ["Ge", "Ge", "Ge", "Ge"], "positions_A": [[0.0, 0.0, 0.999], [0.0, 1.412, 2.996], [1.998, 2.825, 2.996], [1.998, 4.238, 0.999]]}}, "second_layer": {"material": "Al0.625Ga0.375As0.6875P0.3125", "cell": "one special quasirandom structure of 32 atoms", "unstrained_a_by_Vegards_law_A": 5.595, "mean_strain_in_plane_percent": 0.98, "strain_along_growth_axis_percent": -0.55, "mean_tensile_stress_in_plane_GPa": 1.7, "mean_bond_lengths_A": {"Al–As": 2.454, "Al–P": 2.392, "Ga–As": 2.454, "Ga–P": 2.394}, "band_gap_eV": {"HSE06": 2.022, "HSE06 with spin–orbit coupling": 1.968}, "HSE06_valleys_above_conduction_edge_eV": {"X": [0.0, 0.0, 0.02], "Δ": [0.09, 0.09, 0.11], "L": [0.37, 0.37, 0.5, 0.53], "Γ": [0.38]}, "splitting_of_top_two_valence_bands_from_its_parents_under_this_strain_eV": 0.083, "small_cells_own_highest_level_above_the_valence_edge_eV": 0.011, "structure_before_relaxing": {"cell_A": [[7.99, 0.0, 0.0], [0.0, 11.3, 0.0], [0.0, 0.0, 7.866]], "symbols": ["Ga", "As", "Al", "As", "Al", "As", "Al", "As", "Al", "P", "Al", "As", "Al", "P", "Al", "As", "Ga", "As", "Al", "P", "Ga", "As", "Al", "As", "Ga", "P", "Ga", "As", "Al", "As", "Ga", "P"], "positions_A": [[0.0, 0.0, 0.983], [0.0, 1.412, 2.95], [1.998, 2.825, 2.95], [1.998, 4.238, 0.983], [0.0, 0.0, 4.916], [0.0, 1.412, 6.883], [1.998, 2.825, 6.883], [1.998, 4.238, 4.916], [0.0, 5.65, 0.983], [0.0, 7.062, 2.95], [1.998, 8.475, 2.95], [1.998, 9.888, 0.983], [0.0, 5.65, 4.916], [0.0, 7.062, 6.883], [1.998, 8.475, 6.883], [1.998, 9.888, 4.916], [3.995, 0.0, 0.983], [3.995, 1.412, 2.95], [5.993, 2.825, 2.95], [5.993, 4.238, 0.983], [3.995, 0.0, 4.916], [3.995, 1.412, 6.883], [5.993, 2.825, 6.883], [5.993, 4.238, 4.916], [3.995, 5.65, 0.983], [3.995, 7.062, 2.95], [5.993, 8.475, 2.95], [5.993, 9.888, 0.983], [3.995, 5.65, 4.916], [3.995, 7.062, 6.883], [5.993, 8.475, 6.883], [5.993, 9.888, 4.916]]}, "structure_after_relaxing": {"cell_A": [[7.99, 0.0, 0.0], [0.0, 11.3, 0.0], [0.0, 0.0, 7.869]], "symbols": ["Ga", "As", "Al", "As", "Al", "As", "Al", "As", "Al", "P", "Al", "As", "Al", "P", "Al", "As", "Ga", "As", "Al", "P", "Ga", "As", "Al", "As", "Ga", "P", "Ga", "As", "Al", "As", "Ga", "P"], "positions_A": [[0.0, -0.017, 0.991], [-0.016, 1.419, 2.958], [1.992, 2.821, 2.955], [1.99, 4.282, 0.99], [-0.048, -0.051, 4.912], [-0.016, 1.418, 6.881], [1.998, 2.83, 6.882], [1.989, 4.282, 4.912], [-0.051, 5.697, 0.987], [-0.016, 7.07, 2.95], [1.997, 8.388, 2.947], [1.99, 9.854, 0.993], [-0.007, 5.721, 4.916], [-0.017, 7.068, 6.887], [1.952, 8.426, 6.89], [1.993, 9.856, 4.909], [3.994, -0.03, 0.983], [4.011, 1.416, 2.953], [5.999, 2.866, 2.906], [6.002, 4.28, 0.991], [4.049, -0.06, 4.918], [4.011, 1.417, 6.883], [5.992, 2.875, 6.932], [6.002, 4.273, 4.913], [4.048, 5.661, 1.026], [4.011, 7.07, 2.951], [5.992, 8.437, 2.989], [5.999, 9.86, 0.989], [4.003, 5.679, 4.875], [4.006, 7.071, 6.885], [6.031, 8.468, 6.845], [6.002, 9.853, 4.91]]}}, "superlattice_before_relaxing": {"cell_A": [[7.99, 0.0, 0.0], [0.0, 11.3, 0.0], [0.0, 0.0, 31.719]], "symbols": ["Ge", "Ge", "Ge", "Ge", "Ge", "Ge", "Ge", "Ge", "Ge", "Ge", "Ge", "Ge", "Ge", "Ge", "Ge", "Ge", "Ge", "Ge", "Ge", "Ge", "Ge", "Ge", "Ge", "Ge", "Ge", "Ge", "Ge", "Ge", "Ge", "Ge", "Ge", "Ge", "Ge", "Ge", "Ge", "Ge", "Ge", "Ge", "Ge", "Ge", "Ge", "Ge", "Ge", "Ge", "Ge", "Ge", "Ge", "Ge", "Ge", "Ge", "Ge", "Ge", "Ge", "Ge", "Ge", "Ge", "Ge", "Ge", "Ge", "Ge", "Ge", "Ge", "Ge", "Ge", "Ga", "As", "Al", "As", "Al", "As", "Al", "As", "Al", "P", "Al", "As", "Al", "P", "Al", "As", "Ga", "As", "Al", "P", "Ga", "As", "Al", "As", "Ga", "P", "Ga", "As", "Al", "As", "Ga", "P", "Ga", "As", "Al", "As", "Al", "As", "Al", "As", "Al", "P", "Al", "As", "Al", "P", "Al", "As", "Ga", "As", "Al", "P", "Ga", "As", "Al", "As", "Ga", "P", "Ga", "As", "Al", "As", "Ga", "P"], "positions_A": [[7.99, 0.0, 0.999], [7.99, 1.412, 2.996], [1.998, 2.825, 2.996], [1.998, 4.238, 0.999], [7.99, 0.0, 4.994], [7.99, 1.412, 6.992], [1.998, 2.825, 6.992], [1.998, 4.238, 4.994], [7.99, 0.0, 8.989], [7.99, 1.412, 10.987], [1.998, 2.825, 10.987], [1.998, 4.238, 8.989], [7.99, 0.0, 12.984], [7.99, 1.412, 14.982], [1.998, 2.825, 14.982], [1.998, 4.238, 12.984], [7.99, 5.65, 0.999], [7.99, 7.062, 2.996], [1.998, 8.475, 2.996], [1.998, 9.888, 0.999], [7.99, 5.65, 4.994], [7.99, 7.062, 6.992], [1.998, 8.475, 6.992], [1.998, 9.888, 4.994], [7.99, 5.65, 8.989], [7.99, 7.062, 10.987], [1.998, 8.475, 10.987], [1.998, 9.888, 8.989], [7.99, 5.65, 12.984], [7.99, 7.062, 14.982], [1.998, 8.475, 14.982], [1.998, 9.888, 12.984], [3.995, 0.0, 0.999], [3.995, 1.412, 2.996], [5.993, 2.825, 2.996], [5.993, 4.238, 0.999], [3.995, 0.0, 4.994], [3.995, 1.412, 6.992], [5.993, 2.825, 6.992], [5.993, 4.238, 4.994], [3.995, 0.0, 8.989], [3.995, 1.412, 10.987], [5.993, 2.825, 10.987], [5.993, 4.238, 8.989], [3.995, 0.0, 12.984], [3.995, 1.412, 14.982], [5.993, 2.825, 14.982], [5.993, 4.238, 12.984], [3.995, 5.65, 0.999], [3.995, 7.062, 2.996], [5.993, 8.475, 2.996], [5.993, 9.888, 0.999], [3.995, 5.65, 4.994], [3.995, 7.062, 6.992], [5.993, 8.475, 6.992], [5.993, 9.888, 4.994], [3.995, 5.65, 8.989], [3.995, 7.062, 10.987], [5.993, 8.475, 10.987], [5.993, 9.888, 8.989], [3.995, 5.65, 12.984], [3.995, 7.062, 14.982], [5.993, 8.475, 14.982], [5.993, 9.888, 12.984], [0.0, 11.283, 16.972], [7.974, 1.419, 18.938], [1.992, 2.821, 18.936], [1.99, 4.282, 16.971], [7.942, 11.249, 20.892], [7.974, 1.418, 22.861], [1.998, 2.83, 22.862], [1.989, 4.282, 20.893], [7.939, 5.697, 16.968], [7.975, 7.07, 18.93], [1.997, 8.388, 18.927], [1.99, 9.854, 16.973], [7.983, 5.721, 20.896], [7.974, 7.068, 22.867], [1.952, 8.426, 22.87], [1.993, 9.856, 20.889], [3.994, 11.27, 16.963], [4.011, 1.416, 18.933], [5.999, 2.866, 18.887], [6.002, 4.28, 16.972], [4.049, 11.24, 20.899], [4.011, 1.417, 22.864], [5.992, 2.875, 22.913], [6.002, 4.273, 20.893], [4.048, 5.661, 17.006], [4.011, 7.07, 18.932], [5.992, 8.437, 18.97], [5.999, 9.86, 16.97], [4.003, 5.679, 20.855], [4.006, 7.071, 22.866], [6.031, 8.468, 22.826], [6.002, 9.853, 20.891], [0.0, 11.283, 24.841], [7.974, 1.419, 26.808], [1.992, 2.821, 26.805], [1.99, 4.282, 24.84], [7.942, 11.249, 28.762], [7.974, 1.418, 30.73], [1.998, 2.83, 30.732], [1.989, 4.282, 28.762], [7.939, 5.697, 24.837], [7.975, 7.07, 26.8], [1.997, 8.388, 26.797], [1.99, 9.854, 24.842], [7.983, 5.721, 28.765], [7.974, 7.068, 30.737], [1.952, 8.426, 30.74], [1.993, 9.856, 28.759], [3.994, 11.27, 24.833], [4.011, 1.416, 26.803], [5.999, 2.866, 26.756], [6.002, 4.28, 24.841], [4.049, 11.24, 28.768], [4.011, 1.417, 30.733], [5.992, 2.875, 30.782], [6.002, 4.273, 28.763], [4.048, 5.661, 24.876], [4.011, 7.07, 26.801], [5.992, 8.437, 26.839], [5.999, 9.86, 24.839], [4.003, 5.679, 28.725], [4.006, 7.071, 30.735], [6.031, 8.468, 30.695], [6.002, 9.853, 28.76]]}, "superlattice_after_relaxing": {"cell_A": [[7.99, 0.0, 0.0], [0.0, 11.3, 0.0], [0.0, 0.0, 31.719]], "symbols": ["Ge", "Ge", "Ge", "Ge", "Ge", "Ge", "Ge", "Ge", "Ge", "Ge", "Ge", "Ge", "Ge", "Ge", "Ge", "Ge", "Ge", "Ge", "Ge", "Ge", "Ge", "Ge", "Ge", "Ge", "Ge", "Ge", "Ge", "Ge", "Ge", "Ge", "Ge", "Ge", "Ge", "Ge", "Ge", "Ge", "Ge", "Ge", "Ge", "Ge", "Ge", "Ge", "Ge", "Ge", "Ge", "Ge", "Ge", "Ge", "Ge", "Ge", "Ge", "Ge", "Ge", "Ge", "Ge", "Ge", "Ge", "Ge", "Ge", "Ge", "Ge", "Ge", "Ge", "Ge", "Ga", "As", "Al", "As", "Al", "As", "Al", "As", "Al", "P", "Al", "As", "Al", "P", "Al", "As", "Ga", "As", "Al", "P", "Ga", "As", "Al", "As", "Ga", "P", "Ga", "As", "Al", "As", "Ga", "P", "Ga", "As", "Al", "As", "Al", "As", "Al", "As", "Al", "P", "Al", "As", "Al", "P", "Al", "As", "Ga", "As", "Al", "P", "Ga", "As", "Al", "As", "Ga", "P", "Ga", "As", "Al", "As", "Ga", "P"], "positions_A": [[7.995, 0.027, 1.062], [7.99, 1.519, 3.0], [1.994, 2.936, 2.996], [1.994, 4.27, 0.946], [7.989, 0.089, 4.99], [7.988, 1.498, 6.991], [1.996, 2.911, 7.002], [1.998, 4.322, 5.005], [7.989, 0.082, 8.985], [7.99, 1.494, 10.98], [1.996, 2.909, 10.997], [1.996, 4.324, 8.999], [7.987, 0.104, 12.986], [7.986, 1.456, 15.022], [1.998, 2.865, 14.959], [1.995, 4.328, 12.994], [7.988, 5.706, 0.982], [7.993, 7.158, 2.969], [1.997, 8.575, 3.016], [1.987, 9.901, 0.973], [7.989, 5.733, 4.971], [7.989, 7.146, 6.977], [1.996, 8.56, 7.003], [1.997, 9.976, 5.012], [7.989, 5.739, 8.984], [7.99, 7.148, 10.987], [1.996, 8.565, 11.005], [1.996, 9.97, 9.001], [7.989, 5.746, 12.99], [7.982, 7.07, 15.04], [1.993, 8.478, 14.94], [1.998, 9.984, 13.005], [3.991, 0.007, 1.043], [3.994, 1.515, 2.981], [5.995, 2.933, 3.002], [5.997, 4.271, 0.958], [3.994, 0.093, 4.983], [3.995, 1.499, 6.987], [5.992, 2.913, 7.008], [5.99, 4.322, 5.009], [3.994, 0.082, 8.982], [3.993, 1.495, 10.978], [5.992, 2.906, 11.011], [5.992, 4.323, 9.01], [3.997, 0.105, 12.985], [3.999, 1.456, 15.024], [5.992, 2.892, 15.002], [5.994, 4.331, 13.009], [3.998, 5.675, 1.037], [3.991, 7.156, 2.99], [5.992, 8.564, 3.001], [6.003, 9.913, 0.968], [3.994, 5.736, 4.989], [3.994, 7.147, 6.989], [5.991, 8.56, 6.995], [5.991, 9.975, 4.998], [3.994, 5.737, 8.99], [3.993, 7.148, 10.989], [5.992, 8.562, 11.001], [5.992, 9.969, 8.996], [3.995, 5.738, 12.985], [4.004, 7.08, 15.02], [5.998, 8.493, 14.938], [5.991, 9.987, 12.998], [0.002, 11.255, 16.932], [7.973, 1.332, 18.949], [1.997, 2.716, 18.947], [2.004, 4.22, 17.011], [7.942, 11.169, 20.899], [7.976, 1.341, 22.864], [1.999, 2.751, 22.854], [1.989, 4.205, 20.885], [7.936, 5.607, 17.032], [7.975, 6.991, 18.976], [2.0, 8.296, 18.924], [1.998, 9.813, 16.989], [7.984, 5.641, 20.923], [7.976, 6.991, 22.883], [1.952, 8.349, 22.86], [1.991, 9.779, 20.877], [3.993, 11.255, 16.937], [4.013, 1.327, 18.959], [5.994, 2.77, 18.891], [5.987, 4.208, 16.993], [4.05, 11.156, 20.913], [4.011, 1.34, 22.869], [5.993, 2.795, 22.899], [6.003, 4.196, 20.885], [4.051, 5.631, 16.985], [4.011, 6.988, 18.95], [5.99, 8.353, 18.976], [5.992, 9.823, 16.997], [4.003, 5.599, 20.864], [4.006, 6.994, 22.868], [6.034, 8.388, 22.825], [6.004, 9.775, 20.894], [0.002, 11.207, 24.843], [7.975, 1.344, 26.812], [1.994, 2.743, 26.791], [1.991, 4.201, 24.827], [7.944, 11.142, 28.744], [7.983, 1.337, 30.698], [1.997, 2.768, 30.715], [1.989, 4.207, 28.739], [7.942, 5.613, 24.838], [7.976, 6.988, 26.794], [1.998, 8.3, 26.774], [1.991, 9.777, 24.83], [7.984, 5.64, 28.757], [7.978, 7.024, 30.708], [1.948, 8.392, 30.749], [1.992, 9.764, 28.727], [3.995, 11.194, 24.835], [4.012, 1.34, 26.806], [5.999, 2.789, 26.729], [6.004, 4.202, 24.82], [4.049, 11.134, 28.752], [4.003, 1.339, 30.698], [5.994, 2.782, 30.72], [6.003, 4.197, 28.721], [4.048, 5.58, 24.869], [4.011, 6.988, 26.794], [5.994, 8.352, 26.821], [6.0, 9.784, 24.832], [4.003, 5.6, 28.718], [4.008, 7.038, 30.71], [6.043, 8.453, 30.731], [6.003, 9.758, 28.735]]}, "run_times": ["r²SCAN+rVV10 relaxation of a strained layer in VASP, 2 runs (4 to 32 atoms): 65 to 1,096 s each on 16 vCPUs (AMD EPYC, Intel Xeon).", "r²SCAN and HSE06 levels of a strained layer in VASP, 2 runs (4 to 32 atoms): 246 to 1,015 s each on 16 vCPUs (AMD EPYC, Intel Xeon).", "r²SCAN levels of a strained layer, without and with spin–orbit coupling, in VASP, 2 runs (4 to 32 atoms): 62 to 498 s each on 16 vCPUs (AMD EPYC, Intel Xeon).", "r²SCAN relaxation of the superlattice in VASP (128 atoms): 1,621 s on 60 vCPUs (AMD EPYC)."]}